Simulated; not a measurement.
{"formula": "TbP", "space_group": "Fm-3m", "property": "Seebeck coefficient against doping and temperature", "of": {"carriers": "holes"}, "method": {"name": "Boltzmann equation at a constant relaxation time, on r²SCAN's bands with spin–orbit coupling", "program": "VASP 6.6.1 and BoltzTraP2 26.3.1", "known_error": "In our tests on six undoped semimetals at 300 K, it had the wrong sign in four, and missed the measured coefficients by 9 to 177 μV/K. In later tests with our DFT code on ScAs and WSi₂, whose bands overlap by over 1 eV, it had the right signs, and missed their small coefficients by up to 7 μV/K. Our only test on a doped crystal whose bands overlap by over 0.1 eV in r²SCAN was Cu₃SbSe₄, which is really a semiconductor, and there it missed measured coefficients by up to 340 μV/K."}, "notes": ["The bands are VASP's, with its own PAW files, since our DFT code can't give spin–orbit coupling with the PAW files that we made to hold 4f in the core. So their gap without the coupling can differ from the ground state's.", "BoltzTraP2 interpolated the bands from 471 k-points that symmetry leaves distinct, and misses further points near the edges by about 1 meV.", "Each mass is that of one parabolic band with as many holes and the same conductivity or Seebeck coefficient. Those are of the holes alone, and count the undoped crystal's own among them.", "While one sign of carrier conducts, the coefficient depends on how the relaxation time changes with energy, and not on its length. The second set of values has scattering in proportion to the density of states, which in doped crystals missed measurements by more, nearly always falling short, and sometimes had the wrong sign. Among undoped semimetals it had the measured sign in CoSi, NbP, NbAs, TaAs and ScAs, but on r²SCAN's bands not in Fe₂VAl.", "Doping only moves the Fermi level in the static crystal's bands, which is crude at 10²¹ per cm³. Phonon drag and polarons are left out, and whether the crystal can be so doped or so heated isn't calculated.", "The remaining notes are on the crystal's structure and ground state.", "Tb is calculated as trivalent, with its 4f electrons held in the core, so their moment and levels are left out. Its PAW file is pslibrary's, regenerated with an added f projector that was set by agreement with VASP."], "caution": "Some of these results are doubtful; see the notes after them.", "structure": {"cell": {"a": 5.698}, "sites": [["Tb", "4a", 0, 0, 0], ["P", "4b", 0.5, 0.5, 0.5]], "relaxed_in": "r²SCAN", "starting_structure": "a measured one from the Crystallography Open Database"}, "values": {"net_doping_per_cm3": [1e+18, 1e+19, 1e+20, 1e+21], "seebeck_coefficient_microvolt_per_K": {"300 K": [-4, -4, -3, 11], "600 K": [-8, -8, -5, 22], "900 K": [-12, -11, -7, 33]}, "seebeck_coefficient_with_scattering_by_density_of_states_microvolt_per_K": {"300 K": [-5, -5, -4, 2], "600 K": [-10, -10, -8, 1], "900 K": [-15, -15, -13, -2]}, "conductivity_over_relaxation_time_1e18_per_ohm_m_s": {"300 K": [75, 75, 74, 85], "600 K": [77, 77, 76, 87], "900 K": [80, 80, 79, 90]}, "undoped_seebeck_coefficient_microvolt_per_K": {"300 K": -4, "600 K": -8, "900 K": -12}, "undoped_seebeck_coefficient_with_scattering_by_density_of_states_microvolt_per_K": {"300 K": -5, "600 K": -10, "900 K": -15}, "undoped_conductivity_over_relaxation_time_1e18_per_ohm_m_s": {"300 K": 75, "600 K": 77, "900 K": 80}, "undoped_carriers_of_each_sign_per_cm3": {"300 K": 3e+20, "600 K": 3.2e+20, "900 K": 3.5e+20}, "fermi_level_below_the_valence_band_top_eV": {"300 K": [0.37, 0.38, 0.4, 0.65], "600 K": [0.37, 0.37, 0.4, 0.64], "900 K": [0.37, 0.37, 0.4, 0.64]}, "conductivity_mass_in_electron_masses": {"300 K": [0.28, 0.29, 0.29, 0.36], "600 K": [0.29, 0.29, 0.3, 0.37], "900 K": [0.31, 0.31, 0.31, 0.38]}, "seebeck_mass_in_electron_masses": {"300 K": [0.53, 0.53, 0.54, 0.67], "600 K": [0.54, 0.54, 0.55, 0.69], "900 K": [0.56, 0.56, 0.58, 0.73]}, "highest_power_factor_over_relaxation_time_1e10_W_per_m_K2_s": {"300 K": 1.0, "600 K": 4.3, "900 K": 9.6}, "doping_at_that_power_factor_per_cm3": {"300 K": 1e+21, "600 K": 1e+21, "900 K": 1e+21}, "seebeck_coefficient_at_that_power_factor_microvolt_per_K": {"300 K": 11, "600 K": 22, "900 K": 33}, "overlap_of_these_bands_eV": 0.72}, "ground_state": {"method": "r²SCAN", "program": "our DFT code", "energy_above_hull_meV_per_atom": 0, "magnetic_order_without_4f_moments": "none"}, "notes_on_the_results": {"notes": ["The undoped crystal's own electrons and holes change the coefficient by 10 μV/K or more up to 10²⁰ per cm³ at 300 K, up to 10²¹ at 600 K and up to 10²¹ at 900 K, and the second set's often at heavier doping and lower temperature too. Those values, of which some even have their sign reversed, hang on the overlap, and on giving electrons and holes the same relaxation time. r²SCAN can close a real gap. In our DFT code and without spin–orbit coupling, HSE06 gives these bands no gap.", "The bands have an overlap of 0.72 eV, against an overlap of 0.66 eV without spin–orbit coupling. A narrow gap or an overlap can change much with the method, and these results with it. The 4f electrons of Tb are held in the core. That leaves out their moments, which would scatter the carriers, and their levels, which may lie in the gap and trap them.", "Within 0.3 eV of their top, the valence bands have maxima at Γ (one valley, shared by 2 bands) and at Γ (one valley, 0.16 eV lower).", "If the real crystal has a gap, even HSE06 may leave it too narrow or closed, since the structure was relaxed without one, which can move the bonds that set it.", "The undoped values hang on the overlap, and the coefficient above all on the assumption that electrons and holes have the same relaxation time.", "The highest power factor is sought among the dopings of 10¹⁷ to 10²¹ per cm³ that give the coefficient the carriers' own sign, and leave the Fermi level within 0.5 eV of the overlap. At 300, 600 and 900 K it is still rising at one of those limits. At 300, 600 and 900 K its coefficient is under 100 μV/K in size, so the carriers' own conduction of heat would leave a poor thermoelectric."]}, "run_times": {"this_property": ["VASP, r²SCAN single point, 2 runs (2 atoms): 11 s (5×5×5 k-mesh, light settings) and 27 s (13×13×13 k-mesh) on 4 vCPUs (AMD EPYC).", "VASP, r²SCAN single point with band energies (2 atoms, 1,024 k-points, bands at 353 k-points): 65 s on 4 vCPUs (AMD EPYC).", "VASP, r²SCAN+SOC single point with band energies, 4 runs (2 atoms, 10×10×10 k-mesh): from 2.4 min (bands at 35 k-points) to 5.7 min (bands at 239 k-points) on 4 vCPUs (AMD EPYC), summing to 15 min.", "BoltzTraP2, band interpolation and Boltzmann transport (2 atoms, 4 bands, 471 irreducible k-points): 28 s on 4 vCPUs (AMD EPYC).", "BoltzTraP2, band interpolation and search for valleys (2 atoms, 4 bands, 471 irreducible k-points): 32 s on 4 vCPUs (AMD EPYC).", "Together these used 72 vCPU-minutes."]}}